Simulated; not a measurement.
{"formula": "RbTl2WCl8", "space_group": "P2/m", "property": "magnetic ground state among collinear orders", "method": {"name": "r²SCAN+U+rVV10 (U = 3 eV on W)", "program": "dft", "known_error": "On oxides and halides with a U in our tests, it told rightly whether a magnet has a net moment or is an antiferromagnet in 158 of 184, missed measured ordered moments by 0.3 μB on average, and gave an order to 10 of 11 that really have none. Its competing phases and elements may have used any of our builds. Put on one zero, their energies agreed within 0.13 meV per atom in nine of ten, but about one magnetic run in fifty ended in another state."}, "notes": ["The moments are spins alone, and a site's is that within a sphere whose radius is about 0.4 of its atom's shortest bond. That holds only a third to three quarters of a 4d or 5d ion's spin.", "A label such as Cl2 counts that element's sites, in the structure's order.", "The values with spin–orbit coupling rest on a further run, with no atom moved and the spins started along c. All the others leave it out.", "The magnetic orders were compared without spin–orbit coupling, which is strong on W, and can change which is lowest."], "caution": "Some of these results are doubtful; see the notes after them.", "values": {"magnetic_order": "antiferromagnetic", "kind_of_order_is_decided_in_this_method": true, "net_moment_μB_per_formula_unit": 0.0, "site_moments_μB": {"W": [0.71, -0.71], "Cl2": [0.03, -0.03]}, "with_spin_orbit": {"sizes_of_spin_moments_μB": {"W": 0.68}}, "without_it_on_the_same_k_points": {"sizes_of_spin_moments_μB": {"W": 0.71}}, "list_of_orders": [{"order": "the ground state's order (spins opposed in none of the W–W pairs at 5.74 Å, all at 7.17 Å and none at 9.39 Å)", "energy_meV_per_magnetic_atom": -2.0}, {"order": "spins opposed in none of the W–W pairs at 5.74 Å, all at 7.17 Å and all at 9.39 Å", "energy_meV_per_magnetic_atom": -2.0}, {"order": "spins opposed in all of the W–W pairs at 5.74 Å, none at 7.17 Å and all at 9.39 Å", "energy_meV_per_magnetic_atom": -1.2}, {"order": "spins opposed in all of the W–W pairs at 5.74 Å, none at 7.17 Å and none at 9.39 Å", "energy_meV_per_magnetic_atom": -1.1}, {"order": "parallel spins", "energy_meV_per_magnetic_atom": 0}]}, "structure": {"cell": {"a": 5.738, "b": 9.388, "c": 7.166, "beta": 110.45}, "sites": [["Rb", "1a", 0, 0, 0], ["Tl", "2l", 0.5, 0.2319, 0.5], ["W", "1b", 0, 0.5, 0], ["Cl", "2m", 0.3963, 0, 0.7224], ["Cl", "2n", 0.414, 0.5, 0.192], ["Cl", "4o", 0.0633, 0.3191, 0.7904]], "relaxed_in": "r²SCAN+U+rVV10 (U = 3 eV on W)", "starting_structure": "a calculated one from the Alexandria database"}, "ground_state": {"method": "r²SCAN+U+rVV10", "program": "dft", "energy_above_hull_meV_per_atom": 103}, "notes_on_the_results": {"notes": ["By their coarse meshes of k-points, the list's energies can be several meV off.", "Spins are parallel out to 5.74 Å, and opposed in all of the W–W pairs at 7.17 Å and in all at 7.45 Å. The spins form alternating (001) layers, 6.7 Å apart.", "This is the lowest state found from 13 collinear starts. The list's distances and energies, per W, are from rougher runs with fewer k-points, on the structure relaxed from parallel spins. With the full k-points, and relaxed only where that promised a gain, this state lies 2.0 meV per W below parallel spins. Relaxing this order promised next to no gain, so its structure is the one to which the parallel start relaxed. The list leaves out further states, from −0.5 up.", "The electrons with a U may settle in several states, and this is the lowest that a search found in this cell.", "The gap in r²SCAN+U+rVV10 may be too narrow, but a U on Mo or W can also open a gap in a crystal that is really a metal."]}}